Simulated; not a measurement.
{"material": "amorphous SiO₂/largely crystalline HfO₂ with an oxide layer of 50% In and 50% Nd", "family": "dipole layers between amorphous silica and largely crystalline hafnia", "design": {"dopant": "Nd", "codopant": "In", "share": 50}, "added_cations_1e14_per_cm2": {"In": 3.63, "Nd": 3.63}, "method": "Learned potentials made this structure. NEP89 quenched the two films, and PET-MAD relaxed them, and then, with every mass set to 25 u, melted the middle of the stack at 5000 K, held it at 3200 K for 4.5 ps, cooled it to 1400 K in 9 ps and then to 100 K, and relaxed it. r²SCAN in our DFT code at 500 eV (PAW, Γ point, dipole correction) then relaxed it for up to 12 steps, towards 0.12 eV/Å. Atoms tagged 0 stayed where the potentials put them, and those tagged 2 moved as one body. The undoped stacks' and crystalline oxides' values were calculated beforehand in our DFT code, with the same PAW files. A threshold shift is the vacuum step of a blank, which is the same stack with a layer of HfO₂, less this stack's. The learned potential is poor for open 4f shells, so it melted La in place of Nd, and only the DFT relaxation tells the two apart. There Nd is trivalent, with its 4f electrons held in the core, so their levels are left out of the gap.", "check_against_measurements": "This method missed its check: for six elements, differences between mean shifts were 0.32 V off, where 0.25 was allowed and predicting no change gives 0.44. That supports a large change's direction, and not its size. The other quantities are unchecked. No measured shift was compared for In. No measured shift was compared for Nd.", "limits": "There is no silicon channel, gate metal or fixed charge, and the layer was put at the interface by hand. The potentials have no explicit long-range electrostatics. PET-MAD's energies favour large dipoles more than r²SCAN's do, so it probably exaggerates differences between layers. The slab's free faces can set its gap. The melt's height is fixed by an assumed volume for each oxide, which the added thickness mostly repeats.", "note": "This is one small glass. Its step scatters from glass to glass by 0.6 to 1.2 V, depending on the layer, so only the mean of many is a prediction. A state's shares are as our DFT code divides it among the atoms, and another division would give other shares.", "caution": "Some of these results are doubtful; see the notes after them.", "zero_of_the_shifts": "The blank only adds HfO₂ to HfO₂, which should shift nothing, yet its vacuum step lies 0.26 ± 0.05 V from that of the stack with no layer, for an unknown cause. So the zero of these shifts is unsure by about that much, and those from the blank were mostly more negative than the measured ones.", "threshold_shift_of_all_cells_V": {"mean": -0.443, "standard_error": 0.072, "cells": 127, "mean_from_the_stack_with_no_layer": -0.181}, "r2SCAN": {"vacuum_step_hafnia_less_silica_eV": -1.061, "slab_gap_eV": 3.261, "highest_filled_state_shares": {"O": 0.95, "Si": 0.0, "Hf": 0.05, "Nd": 0.0, "In": 0.0}, "lowest_empty_state_shares": {"O": 0.54, "Si": 0.05, "Hf": 0.04, "Nd": 0.02, "In": 0.35}, "threshold_shift_V": -0.361, "largest_force_left_eV_per_angstrom": 0.366, "dopants": {"In": {"effective_coordination_number": 4.72, "oxygen_bond_angstrom": 2.145, "share_of_its_oxygens_on_Si": 0.62, "share_of_its_oxygens_on_Hf": 0.38}, "Nd": {"effective_coordination_number": 5.87, "oxygen_bond_angstrom": 2.43, "share_of_its_oxygens_on_Si": 0.52, "share_of_its_oxygens_on_Hf": 0.65}}, "Si_O_Si_bridges": 39, "oxygens_on_one_Si": 18, "O_O_bonds": 0}, "structure_from_the_learned_potentials": {"cell_angstrom": [10.5, 10.5, 29.0], "elements": "O O Si O O O O O O Si Si O Si Si Si O O O Si O O O Si O O O Si Si O O Si O O O Si O Si O O Si O O O O O Si O Si O Si Si O O Si Si Si O O O O O Si O O O O Si Si O O O O Hf Hf O Hf O O Hf O Hf O O Hf Hf O Hf O Hf O O O O O O Hf O O O O O Hf O Hf O O Hf Hf O O Hf O O O O O O O O O Hf O O O O Hf O O Hf Hf Hf O O Hf O Hf Hf O O O O O Hf O Nd O O In In O O Nd Nd O O O In Nd O O O O O In", "tags": "10000100011111010100010000011110100100011101110110011100100100010010101011121212111122212122221111112211112121212221212212112212111122222222112211111111111111111111", "positions_angstrom": [[5.938, 1.49, 11.426], [2.27, 1.735, 8.392], [4.449, 5.534, 6.195], [8.019, 7.15, 5.202], [8.524, 3.012, 6.427], [9.428, 3.834, 12.644], [5.318, 6.712, 5.454], [0.569, 9.319, 8.642], [6.514, 10.289, 7.692], [1.992, 2.284, 9.88], [9.428, 6.628, 14.462], [5.57, 8.8, 9.564], [8.594, 3.742, 17.393], [7.566, 0.31, 15.069], [6.81, 8.898, 8.51], [8.559, 0.927, 11.774], [5.598, 1.404, 5.829], [8.312, 9.026, 9.142], [6.651, 0.181, 6.094], [6.735, 7.722, 7.4], [9.37, 0.597, 7.846], [3.976, 10.263, 11.215], [8.494, 4.187, 7.539], [1.124, 5.967, 8.318], [9.398, 8.479, 6.893], [2.342, 7.92, 7.171], [1.857, 1.486, 6.805], [9.126, 5.218, 11.823], [6.975, 1.222, 13.805], [3.461, 7.723, 13.249], [7.068, 0.582, 12.233], [7.057, 4.287, 8.24], [3.453, 2.348, 10.66], [2.818, 5.676, 6.101], [5.484, 4.293, 8.584], [1.358, 2.603, 19.028], [4.62, 2.615, 6.327], [8.17, 0.663, 5.658], [8.886, 5.684, 7.123], [4.035, 9.166, 9.996], [9.729, 8.113, 14.996], [5.258, 6.587, 11.828], [1.88, 10.378, 6.573], [2.769, 5.484, 11.957], [0.959, 1.428, 10.739], [0.275, 4.731, 9.181], [4.791, 5.529, 7.79], [3.596, 6.851, 11.871], [3.872, 1.729, 13.103], [1.972, 9.331, 7.806], [1.638, 6.504, 6.851], [7.485, 5.135, 11.607], [7.0, 9.276, 14.995], [5.863, 5.094, 11.542], [9.27, 1.555, 6.523], [6.573, 7.714, 5.78], [9.947, 5.407, 10.432], [0.367, 1.914, 6.246], [4.869, 4.063, 5.595], [5.307, 4.518, 10.151], [4.868, 2.918, 7.929], [9.285, 6.987, 6.241], [3.149, 9.836, 8.798], [6.571, 9.559, 12.285], [9.59, 3.572, 8.567], [6.321, 9.27, 5.308], [4.325, 1.309, 11.575], [9.541, 9.507, 8.149], [0.284, 5.804, 14.9], [3.066, 2.214, 6.008], [1.476, 3.824, 9.752], [0.346, 6.641, 5.85], [5.067, 9.804, 19.635], [10.324, 9.723, 16.135], [10.103, 8.163, 19.73], [3.308, 0.545, 22.261], [5.672, 4.533, 15.651], [8.557, 9.637, 21.782], [1.478, 9.097, 19.769], [6.806, 7.232, 23.795], [5.499, 9.598, 16.435], [3.411, 8.37, 19.804], [0.218, 5.644, 19.879], [3.976, 4.208, 16.728], [10.307, 5.793, 22.272], [3.303, 4.419, 23.746], [8.561, 3.128, 23.368], [9.13, 10.077, 17.935], [5.059, 8.38, 23.366], [3.437, 0.563, 20.156], [1.559, 6.909, 21.979], [5.056, 1.664, 21.975], [5.058, 6.911, 21.977], [3.305, 9.669, 23.729], [8.729, 3.182, 15.882], [8.342, 9.314, 19.725], [6.754, 0.768, 16.387], [4.59, 0.29, 17.877], [3.379, 5.656, 20.146], [6.613, 8.331, 20.061], [10.306, 7.231, 23.795], [3.308, 5.792, 22.272], [10.265, 0.194, 20.212], [5.022, 6.831, 19.511], [6.83, 0.414, 20.054], [4.208, 3.136, 18.56], [6.806, 5.795, 22.269], [3.015, 1.469, 18.301], [10.311, 1.978, 23.788], [0.341, 1.319, 16.633], [8.558, 8.383, 23.367], [6.494, 5.62, 20.15], [8.562, 4.387, 21.789], [1.562, 1.663, 21.97], [1.553, 9.634, 21.781], [1.582, 10.394, 18.314], [6.81, 9.675, 23.738], [2.914, 4.693, 14.988], [5.063, 9.636, 21.783], [10.312, 4.421, 23.746], [9.935, 6.693, 18.231], [3.307, 1.975, 23.795], [1.545, 9.655, 15.145], [3.047, 2.251, 16.326], [5.053, 4.385, 21.789], [5.057, 3.128, 23.37], [7.21, 4.473, 17.739], [6.808, 4.422, 23.74], [10.246, 1.292, 18.511], [1.806, 4.56, 19.499], [6.575, 6.263, 16.564], [4.906, 5.785, 17.787], [8.556, 6.912, 21.978], [10.309, 0.544, 22.262], [6.807, 1.981, 23.791], [1.558, 8.378, 23.366], [6.807, 0.546, 22.263], [3.31, 7.229, 23.798], [10.307, 9.673, 23.737], [8.559, 1.663, 21.975], [8.086, 7.162, 17.722], [8.718, 2.611, 18.576], [1.56, 3.127, 23.368], [1.558, 4.383, 21.787], [7.219, 3.663, 14.179], [0.731, 7.851, 17.263], [5.336, 8.372, 18.042], [10.268, 1.912, 12.289], [5.406, 8.557, 13.625], [9.362, 6.48, 12.818], [4.256, 9.956, 14.956], [0.735, 3.579, 15.724], [6.324, 3.405, 19.692], [1.324, 2.323, 13.719], [3.33, 7.81, 10.574], [8.021, 5.963, 15.034], [3.23, 3.817, 13.094], [2.121, 7.24, 15.29], [5.334, 7.503, 15.53], [5.342, 4.135, 12.735], [9.866, 4.766, 17.499], [2.198, 4.948, 17.549], [9.15, 0.324, 14.936], [2.688, 0.83, 14.67]]}, "structure_after_r2SCAN": {"cell_angstrom": [10.5, 10.5, 29.0], "elements": "O O Si O O O O O O Si Si O Si Si Si O O O Si O O O Si O O O Si Si O O Si O O O Si O Si O O Si O O O O O Si O Si O Si Si O O Si Si Si O O O O O Si O O O O Si Si O O O O Hf Hf O Hf O O Hf O Hf O O Hf Hf O Hf O Hf O O O O O O Hf O O O O O Hf O Hf O O Hf Hf O O Hf O O O O O O O O O Hf O O O O Hf O O Hf Hf Hf O O Hf O Hf Hf O O O O O Hf O Nd O O In In O O Nd Nd O O O In Nd O O O O O In", "tags": "10000100011111010100010000011110100100011101110110011100100100010010101011121212111122212122221111112211112121212221212212112212111122222222112211111111111111111111", "positions_angstrom": [[6.09, 1.596, 11.124], [2.27, 1.735, 8.392], [4.449, 5.534, 6.195], [8.019, 7.15, 5.202], [8.524, 3.012, 6.427], [9.568, 3.867, 12.57], [5.318, 6.712, 5.454], [0.569, 9.319, 8.642], [6.514, 10.289, 7.692], [2.047, 2.285, 9.889], [9.772, 6.618, 14.384], [5.568, 8.766, 9.534], [8.906, 3.678, 17.122], [7.989, 0.456, 14.634], [6.81, 8.898, 8.51], [8.756, 1.069, 11.423], [5.598, 1.404, 5.829], [8.312, 9.022, 9.136], [6.651, 0.181, 6.094], [6.735, 7.722, 7.4], [9.37, 0.597, 7.846], [4.103, 10.335, 11.138], [8.494, 4.187, 7.539], [1.124, 5.967, 8.318], [9.398, 8.479, 6.893], [2.342, 7.92, 7.171], [1.857, 1.486, 6.805], [9.272, 5.261, 11.783], [7.287, 1.412, 13.477], [3.685, 7.777, 13.238], [7.273, 0.735, 11.896], [7.057, 4.287, 8.24], [3.554, 2.424, 10.572], [2.818, 5.676, 6.101], [5.484, 4.293, 8.584], [1.742, 2.453, 18.762], [4.62, 2.615, 6.327], [8.17, 0.663, 5.658], [8.886, 5.684, 7.123], [4.06, 9.192, 9.976], [10.223, 8.066, 14.975], [5.396, 6.673, 11.759], [1.88, 10.378, 6.573], [2.911, 5.534, 11.933], [1.139, 1.392, 10.827], [0.294, 4.716, 9.153], [4.791, 5.529, 7.79], [3.718, 6.904, 11.861], [4.176, 1.78, 12.965], [1.972, 9.331, 7.806], [1.638, 6.504, 6.851], [7.614, 5.223, 11.645], [7.51, 9.403, 14.569], [5.989, 5.161, 11.516], [9.27, 1.555, 6.523], [6.573, 7.714, 5.78], [9.987, 5.469, 10.355], [0.367, 1.914, 6.246], [4.869, 4.063, 5.595], [5.384, 4.578, 10.148], [4.868, 2.918, 7.929], [9.285, 6.987, 6.241], [3.149, 9.836, 8.798], [6.777, 9.714, 11.992], [9.59, 3.572, 8.567], [6.321, 9.27, 5.308], [4.502, 1.385, 11.411], [9.541, 9.507, 8.149], [0.61, 5.756, 14.756], [3.066, 2.214, 6.008], [1.474, 3.807, 9.754], [0.346, 6.641, 5.85], [5.519, 9.646, 19.305], [10.624, 9.946, 15.79], [10.536, 7.985, 19.552], [3.739, 0.283, 21.94], [5.992, 4.669, 15.476], [8.989, 9.375, 21.461], [1.885, 8.956, 19.282], [7.238, 6.97, 23.474], [6.058, 9.632, 16.102], [3.887, 8.235, 19.38], [0.602, 5.418, 19.668], [4.326, 4.226, 16.522], [10.739, 5.531, 21.951], [3.735, 4.156, 23.425], [8.992, 2.866, 23.048], [9.58, 9.95, 17.623], [5.49, 8.118, 23.045], [3.866, 0.378, 19.825], [1.99, 6.647, 21.659], [5.488, 1.401, 21.654], [5.49, 6.649, 21.656], [3.737, 9.407, 23.408], [9.056, 3.181, 15.594], [8.706, 8.945, 19.341], [7.307, 0.828, 16.05], [5.056, 0.203, 17.563], [3.793, 5.47, 19.874], [6.94, 8.092, 19.866], [10.738, 6.969, 23.474], [3.739, 5.53, 21.951], [10.776, 0.005, 19.879], [5.411, 6.691, 19.336], [7.297, 0.149, 19.712], [4.605, 3.071, 18.327], [7.238, 5.533, 21.948], [3.456, 1.353, 18.042], [10.743, 1.716, 23.468], [0.541, 1.373, 16.391], [8.989, 8.12, 23.046], [6.886, 5.408, 19.847], [8.994, 4.125, 21.468], [1.993, 1.4, 21.649], [1.985, 9.372, 21.461], [1.978, 10.379, 17.912], [7.241, 9.412, 23.417], [3.209, 4.746, 14.872], [5.494, 9.373, 21.462], [10.744, 4.159, 23.425], [10.472, 6.551, 18.079], [3.739, 1.713, 23.474], [1.912, 9.685, 14.981], [3.38, 2.226, 16.109], [5.485, 4.123, 21.469], [5.488, 2.866, 23.049], [7.539, 4.434, 17.485], [7.24, 4.159, 23.419], [10.58, 1.227, 18.32], [2.217, 4.36, 19.292], [6.919, 6.38, 16.485], [5.183, 5.842, 17.536], [8.988, 6.65, 21.657], [10.741, 0.281, 21.941], [7.239, 1.719, 23.47], [1.989, 8.116, 23.046], [7.239, 0.284, 21.942], [3.742, 6.967, 23.477], [10.738, 9.41, 23.416], [8.99, 1.4, 21.654], [8.616, 7.228, 17.761], [9.023, 2.52, 18.302], [1.992, 2.865, 23.047], [1.989, 4.121, 21.466], [7.478, 3.811, 14.026], [1.481, 7.72, 17.407], [6.076, 8.303, 17.664], [10.402, 1.859, 12.368], [5.743, 8.583, 13.335], [9.59, 6.534, 12.75], [4.719, 10.001, 14.713], [1.122, 3.597, 15.626], [6.74, 3.237, 19.382], [1.626, 2.424, 13.608], [3.358, 7.867, 10.6], [8.395, 6.007, 15.017], [3.382, 3.819, 12.982], [2.331, 7.267, 15.156], [5.92, 7.584, 15.21], [5.501, 4.194, 12.699], [10.193, 4.67, 17.284], [2.489, 4.839, 17.359], [9.603, 0.483, 14.35], [3.091, 0.823, 14.488]]}, "notes_on_the_results": {"known_limit": "Where our DFT code holds a lanthanide's 4f shell in the core, it uses pslibrary's PAW files with an added f projector. That projector was set by agreement with VASP, so a repeat in VASP isn't wholly independent. "}, "run_times": ["melt and quench of 2 cells with the learned potential PET-MAD, 64 runs (164 atoms): 2,757 to 4,960 s each on 4 vCPUs (AMD EPYC, Intel Xeon).", "r²SCAN relaxation in our DFT code, 127 runs (164 atoms): 118 to 1,465 s each on 16 vCPUs (AMD EPYC, Intel Xeon).", "HSE06 single point in our DFT code, 4 runs (164 atoms): 840 to 1,235 s each on 16 vCPUs (Intel Xeon)."]}